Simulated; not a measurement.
{"formula": "LaS2", "space_group": "Pnma", "property": "electric field gradients and quadrupole couplings", "method": {"name": "r²SCAN", "program": "dft", "known_error": "In our tests on 74 crystals, 83 quadrupole couplings of various elements lay typically 10% from the measured ones, and within 25% four times in five, though small ones can be far off."}, "notes": ["The gradients are for atoms at rest. Vzz is the tensor's principal value of largest size. A coupling is the size of eQVzz/h, for the isotope's tabulated quadrupole moment Q (Stone, IAEA, INDC(NDS)-0833, 2021). A site's number counts its element's sites in the structure's order."], "caution": "Some of these results are doubtful; see the notes after them.", "values": {"sites": {"La": {"Vzz_1e21_V_per_m2": 6.66, "asymmetry": 0.91, "Vzz_axis": "at 51° to its shortest bond (to S)", "isotope": "139La", "quadrupole_coupling_size_MHz": 33.2, "highest_NQR_line_MHz": 6.47}, "S1": {"Vzz_1e21_V_per_m2": 23.9, "asymmetry": 0.13, "isotope": "33S", "quadrupole_coupling_size_MHz": 40.2, "highest_NQR_line_MHz": 20.1}, "S2": {"Vzz_1e21_V_per_m2": 23.0, "asymmetry": 0.2, "isotope": "33S", "quadrupole_coupling_size_MHz": 38.6, "highest_NQR_line_MHz": 19.4}, "S3": {"Vzz_1e21_V_per_m2": -2.77, "asymmetry": 0.69, "isotope": "33S", "quadrupole_coupling_size_MHz": 4.65, "highest_NQR_line_MHz": 2.5}}}, "structure": {"cell": {"a": 8.185, "b": 16.42, "c": 4.165}, "sites": [["La", "8d", 0.1301, 0.1116, 0.2161], ["S", "4c", 0.0995, 0.25, 0.6591], ["S", "4c", 0.3939, 0.25, 0.1432], ["S", "8d", 0.1255, 0.5672, 0.2378]], "relaxed_in": "r²SCAN", "starting_structure": "a calculated one from the Materials Project"}, "ground_state": {"method": "r²SCAN", "program": "dft", "energy_above_hull_meV_per_atom": 0, "magnetic_order": "none"}, "notes_on_the_results": {"notes": ["Where the asymmetry is near 1, Vzz's sign and axis say little.", "The remaining notes are on the crystal's structure and ground state.", "The crystal's relaxation began in space group Pna2_1 with 24 atoms in the primitive cell, and ended within 0.03 Å of the higher symmetry of space group Pnma.", "At its size, the gap in r²SCAN is typically 20 to 40% too narrow, by our tests, and can be under half the real one."]}, "run_times": {"this_property": ["r²SCAN single point with electric field gradients (24 atoms, 80 k-points): 9 s on 16 vCPUs (AMD EPYC)."]}}